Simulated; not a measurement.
{"film": "amorphous In–Ga–Zn oxide (In:Ga:Zn = 1:3:6)", "defect": "one added H", "series": "Added H atoms in amorphous In–Ga–Zn oxide (In:Ga:Zn = 1:3:6), from site to site", "method": "Plane-wave PAW DFT in our DFT code, at the one k-point (¼, ¼, ¼) and at the film's own fixed lattice. r²SCAN found the structures, with the middle of a smooth cutoff at 330 eV in the searches and then at 540 eV. HSE06, DD-PBE0 and HISS are single points at those structures, at 510 eV. DD-PBE0 has 1/ε∞ = 0.288 of exact exchange, by the film's calculated ε∞, and HISS is a double range-separated hybrid. An even number of electrons was relaxed without spin, and then tested for a lower magnetic state in r²SCAN, but in the hybrids only at saddles with a narrow gap. \"HSE06, relaxed\" is no single point, but has each structure converged again in HSE06. At each charge DFT relaxed starting structures about the site, and for a full shell that stayed there a learned potential proposed more. The lowest form at the site was taken, which needn't be the lowest in the cell. Where hops were searched, it then settled, step by step, into any lower minimum that it reaches with its electrons kept, either over less than 0.2 eV or, if that minimum is no hop away, by a way no higher than its lowest hop. Values are for the settled form unless they say otherwise. H was searched throughout one sphere, of radius 3.5 Å about an O, so its forms lie at different places. At +1 it's a hydroxyl. At −1 it was searched as H⁻ on metal, and separately as a hydroxyl beside two electrons that metals trap within 4.2 Å of the H, and a level takes the lower of those in each method unless it says otherwise. That second search mostly began by drawing two metals together as the O between them made way. It had no learned potential, hops or settling, so how fast its form arises is unknown, and charge 0 wasn't started from it. A hop moves an O or H by over 1.5 Å to another site, or changes what an H is bonded to. It keeps any trapped electrons at every minimum and saddle on its way, and in r²SCAN has a barrier back of at least 0.15 eV. Its barrier is r²SCAN's highest saddle over the start, with no zero-point energy or correction for images. Where it has several, those within 0.1 eV of that one were tested too, and some lower ones, as where its prefactor is large. Its rate adds the waiting time over any of them that lengthens the wait by a quarter or more in some method. An untested one may still be the slowest. A rate is along that one way, and counts no time in any minimum but the start. A hop's end may fall further. A single hop may be undone, so these aren't the activation energies of diffusion. Climbing-image nudged elastic bands (NEBs) ran towards the likeliest neighbouring minima. A saddle was sought at each hump, and any that converged was relaxed down both sides, until saddles, or NEBs with no hump, joined the two ends, or a few rounds had run. The lowest hops found are given, with each sort of end in turn. Rates are from harmonic transition-state theory with quantum modes and no thermal expansion, times Skodje and Truhlar's tunnelling factor for a parabolic barrier. A prefactor is one saddle's rate divided by exp(−barrier/kT), so it includes the zero-point energy, which the barrier leaves out. Every method's rate has r²SCAN's prefactor, in which any other mode within 15 cm⁻¹ of zero counts as 15. The modes are the whole cell's, at the lower cutoff. Structures and charges are r²SCAN's. In, Ga and Zn count as bonded to O within 2.65, 2.35 and 2.5 Å, and to H within 2.45, 2.2 and 2.25. A bond to O is broken or made if it passes that by 0.15 Å on both sides. Coordinates are in Å from the O, the vacant site, the H or the middle of two H.", "film's_making": "The film is modelled by 8 cubic, periodic and stoichiometric cells of 154 atoms, with no surface and no hydrogen of their own. A learned potential cooled each from a melt, at 10 K/ps from 1,900 to 700 K, at no pressure. r²SCAN relaxed the cells to zero pressure, though a cube keeps a shear stress of about 1 GPa, and aged them: it put a vacancy (neutral, and +2) or a proton at each O, or a hydride beside each metal atom, relaxed, undid that and relaxed again, and kept any form that was over 0.04 eV lower with no O–O or metal–metal bond. A wider search can still find lower ones. A sputtered or ALD film isn't made so, and its structure may differ.", "known_errors": "At 34 sites r²SCAN's search was repeated with twice the effort and another seed. Of their 50 lowest barriers, 37 stayed within 0.05 eV. The rest moved by a median of 24%, and three several-fold, mostly as the defect began in another form. At the full cutoff and with opposite finite differences, 12 hops' r²SCAN prefactors moved by 0.08 of a decade (root mean square; 20%), but the harmonic approximation itself wasn't tested. Converged again in cells eight times as large, in r²SCAN at the lower cutoff, 61 barriers moved by 0.10 eV (root mean square; 12% of their mean), and most where the defect rearranges the film widely. Nine more had saddles whose filled level lay over r²SCAN's conduction edge or within 0.3 eV of it, and at least four of those ionised. Even with their electrons kept at the defect, the nine fell by 25% on average (17% in HSE06 at those structures), and two by over 75%. At the same structures, 31 r²SCAN barriers differed in VASP by 0.05 eV (root mean square; 6%). Against the RPA at the same structures, 36 barriers of defects with H were on average 12% lower in r²SCAN, and 7 to 8% in HSE06 and DD-PBE0, while HISS's scattered by 12%. For 24 of bare vacancies, the root mean square difference was 5% in HSE06 and DD-PBE0, 10% in r²SCAN and 14% in HISS. ", "lab_check": "We found no measurement of single hops in a film, or of H⁻'s, so only H⁺'s long-range diffusion was tested. For H⁺ in crystalline In₂O₃, HSE06's diffusivity at 450 °C was 6 times the measured one, within our bar of 30 times, but its activation energy was 44% (0.21 eV) too high, which misses our bar of 25%. In amorphous InGaZnO₄, HSE06's diffusivity (a geometric mean of eight cells) was off from four measured ones by a factor of 12 (from the logarithms' root mean square), within the bar of 30, being about 12 times too low at 100 °C and 19 times too high at 400. Its activation energy was 54% (0.44 eV) over the slope through those four, which misses the bar of 25%, and the other methods' were 46 to 68% over. The search was widened after the first comparison, in which HSE06 had a factor of 14 and 61%. The four are from one study, by way of a later paper's figure, of films rich in H whose ratio we took to be 1:1:1, and don't lie on one line: deuterium's slope up to 200 °C is 0.89 eV, and H's from 300 °C is 1.29. In crystalline ZnO, where we set no bar as measured slopes disagree, HSE06's diffusivity at 300 °C was about 85 times two measured ones, which traps may lower. Models of films' anneals and transistors' drift that were built on like calculations have missed their tests against measurements.", "cell": {"atoms": "In7 Ga21 Zn42 O84", "side_Å": 12.36, "film's_density_g/cm³": 5.44}, "site": "cell 5, site 107, an O that was chosen at random, apart from its cell's others", "charges": [{"charge": "+1", "start": {"hydrogen_is": "a hydroxyl", "hydrogen": [{"nearest_O_Å": 0.975, "next_O_Å": 2.4, "between_those_O_Å": 3.3, "nearest_O's_metals": "Ga at 1.93 Å (4 O), Ga at 1.98 Å (4 O)", "Bader_charge_e": 0.61}]}, "search": "17 relaxations at neighbouring places, 19 NEBs and 18 saddles", "hops": [{"hop": "the proton moves to another O", "saddles_on_the_way": 1, "H_moves_Å": [1.44], "film's_change": {"furthest_move": "Ga by 0.23 Å"}, "saddle": {"its_unstable_mode_moves_most": "H", "hydrogen": [{"nearest_O_Å": 1.275, "next_O_Å": 1.3, "between_those_O_Å": 2.56, "nearest_O's_metals": "Ga at 1.92 Å (4 O), Ga at 1.95 Å (4 O)", "Bader_charge_e": 0.62}], "atoms_within_3.5_Å_of_the_moving_H_xyz": "H 0.00 0.00 0.00; O 0.25 1.09 -0.61; O -0.08 -1.06 0.75; Zn 0.91 1.45 1.98; O 2.34 0.31 1.34; Ga 1.54 0.93 -2.06; In 2.05 -1.76 0.80; Ga -0.97 2.49 -1.08; Ga -0.78 -2.79 0.32; O 0.69 -0.29 -3.09; O 2.07 -2.16 -1.44; O -0.92 -2.86 -1.53; In -0.28 -1.34 3.14; O -0.78 2.39 2.41; Zn 0.53 -2.18 -2.67", "imaginary_wavenumber_cm⁻¹": 1394}, "end": {"hydrogen_is": "a hydroxyl", "hydrogen": [{"nearest_O_Å": 0.975, "next_O_Å": 2.32, "between_those_O_Å": 3.21, "nearest_O's_metals": "Ga at 1.94 Å (5 O), In at 2.28 Å (6 O), In at 2.33 Å (5 O)", "Bader_charge_e": 0.61}]}, "end_over_the_start_eV": {"r²SCAN": 0.06, "HSE06": 0.08, "DD-PBE0": 0.09, "HISS": 0.14, "HSE06, relaxed": 0.08}, "barrier_eV": {"r²SCAN": 0.64, "HSE06": 0.71, "DD-PBE0": 0.77, "HISS": 0.91, "HSE06, relaxed": 0.72}, "barrier's_range_across_methods": {"eV": 0.28, "percent_of_their_mean": 37}, "zero-point_change_eV": -0.18, "rates": {"100 °C": {"prefactor_THz": 6800.0, "log10_of_the_rate_per_second": {"r²SCAN": 7.2, "HSE06": 6.2, "DD-PBE0": 5.4, "HISS": 3.5, "HSE06, relaxed": 6.1}, "range_in_decades": 3.7, "H's_rate_over_D's": 10.6}, "250 °C": {"prefactor_THz": 680.0, "log10_of_the_rate_per_second": {"r²SCAN": 8.7, "HSE06": 8.0, "DD-PBE0": 7.4, "HISS": 6.0, "HSE06, relaxed": 7.9}, "range_in_decades": 2.7, "H's_rate_over_D's": 4.2}, "400 °C": {"prefactor_THz": 250.0, "log10_of_the_rate_per_second": {"r²SCAN": 9.6, "HSE06": 9.1, "DD-PBE0": 8.6, "HISS": 7.6, "HSE06, relaxed": 9.0}, "range_in_decades": 2.1, "H's_rate_over_D's": 2.9}}}, {"hop": "the proton moves to another O", "saddles_on_the_way": 2, "H_moves_Å": [2.05], "film's_change": {"furthest_move": "Zn by 0.96 Å", "move_over_0.5_Å": "1 Zn and 3 O", "bonds_broken": "3 Zn–O", "bonds_made": "1 Ga–O and 1 Zn–O"}, "saddle": {"its_unstable_mode_moves_most": "H", "hydrogen": [{"nearest_O_Å": 1.179, "next_O_Å": 1.27, "between_those_O_Å": 2.44, "nearest_O's_metals": "Ga at 1.85 Å (4 O), Ga at 1.88 Å (4 O)", "Bader_charge_e": 0.63}], "atoms_within_3.5_Å_of_the_moving_H_xyz": "H 0.00 0.00 0.00; O 0.22 -0.37 -1.10; O -0.47 0.40 1.11; Ga -1.08 0.74 -1.80; Zn 1.01 -0.54 1.96; Zn -2.43 0.26 1.04; O -2.39 1.29 -0.63; Ga 1.54 -0.93 -2.32; Zn -0.55 2.21 1.90; O 2.32 -1.68 1.13; O 2.93 1.22 -0.44; O -0.06 2.16 -2.41; O 1.91 1.21 2.39; O 0.92 3.25 0.48; Ga 2.45 2.26 0.96; O -0.10 -3.37 0.90", "imaginary_wavenumber_cm⁻¹": 836}, "end": {"hydrogen_is": "a hydroxyl", "hydrogen": [{"nearest_O_Å": 0.997, "next_O_Å": 1.69, "between_those_O_Å": 2.68, "nearest_O's_metals": "Zn at 1.99 Å (4 O), Zn at 2.00 Å (4 O), Zn at 2.01 Å (4 O)", "Bader_charge_e": 0.62}]}, "end_over_the_start_eV": {"r²SCAN": 0.46, "HSE06": 0.44, "DD-PBE0": 0.45, "HISS": 0.48}, "barrier_eV": {"r²SCAN": 0.65, "HSE06": 0.67, "DD-PBE0": 0.7, "HISS": 0.78, "HSE06, relaxed": 0.67}, "barrier's_range_across_methods": {"eV": 0.12, "percent_of_their_mean": 18}, "zero-point_change_eV": -0.14, "rates": {"100 °C": {"prefactor_THz": 550.0, "log10_of_the_rate_per_second": {"r²SCAN": 5.9, "HSE06": 5.7, "DD-PBE0": 5.3, "HISS": 4.2, "HSE06, relaxed": 5.7}, "range_in_decades": 1.7, "H's_rate_over_D's": 4.1}, "250 °C": {"prefactor_THz": 160.0, "log10_of_the_rate_per_second": {"r²SCAN": 7.9, "HSE06": 7.7, "DD-PBE0": 7.5, "HISS": 6.7, "HSE06, relaxed": 7.7}, "range_in_decades": 1.2, "H's_rate_over_D's": 2.8}, "400 °C": {"prefactor_THz": 80.0, "log10_of_the_rate_per_second": {"r²SCAN": 9.0, "HSE06": 8.9, "DD-PBE0": 8.7, "HISS": 8.1, "HSE06, relaxed": 8.9}, "range_in_decades": 0.9, "H's_rate_over_D's": 2.3}}, "notes": ["At the end, relaxing in HSE06 led to another structure, with a move of 0.7 Å, so that has no value."]}, {"hop": "the proton moves to another O", "saddles_on_the_way": 2, "at_the_highest": "H turns on its O", "H_moves_Å": [2.86], "film's_change": {"furthest_move": "Zn by 0.92 Å", "move_over_0.5_Å": "1 Zn", "bonds_broken": "1 Zn–O", "bonds_made": "2 Zn–O"}, "saddle": {"its_unstable_mode_moves_most": "H", "hydrogen": [{"nearest_O_Å": 0.976, "next_O_Å": 1.97, "between_those_O_Å": 2.79, "nearest_O's_metals": "Zn at 1.99 Å (4 O), Zn at 2.11 Å (4 O), In at 2.37 Å (6 O), Zn at 2.38 Å (4 O)", "Bader_charge_e": 0.6}], "atoms_within_3.5_Å_of_the_moving_H_xyz": "H 0.00 0.00 0.00; O 0.31 -0.15 0.91; O -1.35 1.07 -0.97; Zn -1.11 1.06 1.62; Zn 1.94 1.28 -0.08; O 1.48 0.21 -1.80; Ga -0.28 0.62 -2.42; In 0.12 -2.48 0.58; O -1.93 -1.88 0.79; Zn 1.86 -0.33 2.33; O 1.09 2.89 -0.56; O 0.20 -2.67 -1.68; Zn 1.86 -1.77 -1.87; O 2.24 -2.32 0.06; O 3.15 0.46 1.10; O 0.05 2.64 2.19", "imaginary_wavenumber_cm⁻¹": 158}, "end": {"hydrogen_is": "a hydroxyl", "hydrogen": [{"nearest_O_Å": 0.981, "next_O_Å": 1.88, "between_those_O_Å": 2.86, "nearest_O's_metals": "Zn at 1.98 Å (4 O), Zn at 2.04 Å (5 O), In at 2.26 Å (6 O)", "Bader_charge_e": 0.59}]}, "end_over_the_start_eV": {"r²SCAN": 0.39, "HSE06": 0.38, "DD-PBE0": 0.38, "HISS": 0.37, "HSE06, relaxed": 0.38}, "barrier_eV": {"r²SCAN": 0.73, "HSE06": 0.71, "DD-PBE0": 0.7, "HISS": 0.68, "HSE06, relaxed": 0.68}, "barrier's_range_across_methods": {"eV": 0.05, "percent_of_their_mean": 7}, "zero-point_change_eV": -0.04, "other_saddles_that_slow_it": [{"over_r²SCAN's_highest_eV": {"r²SCAN": -0.02, "HSE06": -0.01, "DD-PBE0": 0.01, "HISS": 0.05}, "imaginary_wavenumber_cm⁻¹": 850, "zero-point_change_eV": -0.14, "prefactor_THz": {"100 °C": 2000.0, "250 °C": 710.0, "400 °C": 400.0}}], "rates": {"100 °C": {"prefactor_THz": 110.0, "log10_of_the_rate_per_second": {"r²SCAN": 4.2, "HSE06": 4.5, "DD-PBE0": 4.6, "HISS": 4.7, "HSE06, relaxed": 4.8}, "range_in_decades": 0.6, "H's_rate_over_D's": 1.3}, "250 °C": {"prefactor_THz": 94.0, "log10_of_the_rate_per_second": {"r²SCAN": 6.9, "HSE06": 7.1, "DD-PBE0": 7.2, "HISS": 7.3, "HSE06, relaxed": 7.3}, "range_in_decades": 0.4, "H's_rate_over_D's": 1.3}, "400 °C": {"prefactor_THz": 88.0, "log10_of_the_rate_per_second": {"r²SCAN": 8.4, "HSE06": 8.6, "DD-PBE0": 8.6, "HISS": 8.7, "HSE06, relaxed": 8.7}, "range_in_decades": 0.3, "H's_rate_over_D's": 1.3}}, "notes": ["Its rates, and H's over D's (in r²SCAN), count the other saddle given too, while the barrier and the prefactor beside them are those of r²SCAN's highest alone. A height over it is from single points at both saddles, as the search left them, with spin tested only at a narrow gap. Relaxed HSE06 takes HSE06's."]}]}, {"charge": "−1", "start": {"hydrogen_is": "H on metal", "hydrogen": [{"nearest_O_Å": 2.321, "its_metals": "Zn at 1.65 Å (4 O), Zn at 1.70 Å (3 O)", "Bader_charge_e": -0.4}]}, "search": "43 relaxations at neighbouring places, 24 NEBs and 23 saddles", "ionising": "It can give electrons to the conduction band, as it becomes a hydroxyl. In r²SCAN the lowest such way found has its top 0.94 eV over the start. That is only an upper bound, and has no rate, since the band lies well over its true edge at this k-point. That way is lower than any hop that was found at this charge, so in r²SCAN it would probably ionise first.", "hops": [{"hop": "H moves among the metals", "saddles_on_the_way": 1, "H_moves_Å": [3.19], "film's_change": {"furthest_move": "O by 0.79 Å", "move_over_0.5_Å": "1 O and 1 Zn", "bonds_made": "1 Zn–O"}, "saddle": {"its_unstable_mode_moves_most": "H", "hydrogen": [{"nearest_O_Å": 2.315, "its_metals": "Ga at 1.71 Å (4 O), Zn at 1.94 Å (4 O)", "Bader_charge_e": -0.48}], "atoms_within_3.5_Å_of_the_moving_H_xyz": "H 0.00 0.00 0.00; Ga -1.13 -1.20 -0.46; Zn -0.52 1.71 -0.76; O -0.38 -2.02 1.06; O -1.82 0.34 -1.43; Zn 0.98 1.23 1.75; O 1.28 2.04 0.03; O 2.37 -0.01 1.39; In 1.73 -1.95 0.98; O 1.98 -1.88 -1.10; Zn 2.84 0.98 -0.51; O -1.85 2.43 0.50; Zn -1.99 1.50 2.14; O -0.73 -2.74 -1.68", "imaginary_wavenumber_cm⁻¹": 244}, "end": {"hydrogen_is": "H on metal", "hydrogen": [{"nearest_O_Å": 2.354, "its_metals": "Ga at 1.63 Å (4 O)", "Bader_charge_e": -0.43}]}, "end_over_the_start_eV": {"r²SCAN": 0.83, "HSE06": 0.92, "DD-PBE0": 0.95, "HISS": 1.07, "HSE06, relaxed": 0.92}, "barrier_eV": {"r²SCAN": 1.02, "HSE06": 1.1, "DD-PBE0": 1.13, "HISS": 1.27, "HSE06, relaxed": 1.1}, "barrier's_range_across_methods": {"eV": 0.25, "percent_of_their_mean": 22}, "zero-point_change_eV": -0.07, "rates": {"100 °C": {"prefactor_THz": 96.0, "log10_of_the_rate_per_second": {"r²SCAN": 0.2, "HSE06": -0.9, "DD-PBE0": -1.3, "HISS": -3.1, "HSE06, relaxed": -0.9}, "range_in_decades": 3.3, "H's_rate_over_D's": 1.4}, "250 °C": {"prefactor_THz": 70.0, "log10_of_the_rate_per_second": {"r²SCAN": 4.0, "HSE06": 3.2, "DD-PBE0": 2.9, "HISS": 1.6, "HSE06, relaxed": 3.2}, "range_in_decades": 2.4, "H's_rate_over_D's": 1.3}, "400 °C": {"prefactor_THz": 61.0, "log10_of_the_rate_per_second": {"r²SCAN": 6.2, "HSE06": 5.5, "DD-PBE0": 5.3, "HISS": 4.3, "HSE06, relaxed": 5.5}, "range_in_decades": 1.9, "H's_rate_over_D's": 1.3}}}, {"hop": "H moves among the metals", "saddles_on_the_way": 1, "H_moves_Å": [2.17], "film's_change": {"furthest_move": "Zn by 1.15 Å", "move_over_0.5_Å": "1 Zn and 1 O", "bonds_broken": "1 Zn–O", "bonds_made": "2 Zn–O"}, "saddle": {"its_unstable_mode_moves_most": "H", "hydrogen": [{"nearest_O_Å": 2.554, "its_metals": "Zn at 1.67 Å (3 O)", "Bader_charge_e": -0.45}], "atoms_within_3.5_Å_of_the_moving_H_xyz": "H 0.00 0.00 0.00; Zn 0.07 -1.57 -0.56; Zn -0.75 1.96 -1.04; O -0.43 0.94 2.33; O 0.80 -0.80 -2.31; O 0.93 2.64 -0.06; Zn -2.11 1.16 1.51; O -1.80 -2.08 -0.81; Ga -0.16 -0.77 2.89; Ga 0.72 2.30 1.79; O -2.30 0.99 -1.91; O 1.61 -1.09 2.52; Ga -2.70 -0.82 -1.70; Zn 2.26 2.04 -1.28; O -3.32 0.08 0.44; O 0.41 -3.32 0.67; O -2.09 2.71 0.25", "imaginary_wavenumber_cm⁻¹": 147}, "end": {"hydrogen_is": "H on metal", "hydrogen": [{"nearest_O_Å": 2.559, "its_metals": "Zn at 1.58 Å (3 O)", "Bader_charge_e": -0.41}]}, "end_over_the_start_eV": {"r²SCAN": 0.89, "HSE06": 0.99, "DD-PBE0": 1.03, "HISS": 1.23, "HSE06, relaxed": 0.99}, "barrier_eV": {"r²SCAN": 1.16, "HSE06": 1.26, "DD-PBE0": 1.31, "HISS": 1.5, "HSE06, relaxed": 1.26}, "barrier's_range_across_methods": {"eV": 0.34, "percent_of_their_mean": 26}, "zero-point_change_eV": -0.12, "rates": {"100 °C": {"prefactor_THz": 460.0, "log10_of_the_rate_per_second": {"r²SCAN": -1.0, "HSE06": -2.4, "DD-PBE0": -3.0, "HISS": -5.6, "HSE06, relaxed": -2.4}, "range_in_decades": 4.6, "H's_rate_over_D's": 1.6}, "250 °C": {"prefactor_THz": 250.0, "log10_of_the_rate_per_second": {"r²SCAN": 3.2, "HSE06": 2.2, "DD-PBE0": 1.8, "HISS": -0.1, "HSE06, relaxed": 2.2}, "range_in_decades": 3.3, "H's_rate_over_D's": 1.4}, "400 °C": {"prefactor_THz": 190.0, "log10_of_the_rate_per_second": {"r²SCAN": 5.6, "HSE06": 4.8, "DD-PBE0": 4.5, "HISS": 3.0, "HSE06, relaxed": 4.8}, "range_in_decades": 2.6, "H's_rate_over_D's": 1.3}}}]}], "note_on_the_runs": "A run of rough relaxations has up to four, with the time of all and the steps of the longest.", "run_times": ["rough r²SCAN relaxations of a search, in our DFT code, 17 runs (155 atoms): 66 to 492 s each on 8 vCPUs (AMD EPYC).", "rough r²SCAN bands, with their saddles and descents, in our DFT code, 43 runs (155 atoms): 113 to 1,888 s each on 8 vCPUs (AMD EPYC).", "r²SCAN saddle search and single point, in our DFT code, 6 runs (155 atoms): 186 to 326 s each on 8 vCPUs (AMD EPYC).", "single points in HSE06, DD-PBE0, HISS, with the search for lower states, in our DFT code, 10 runs (155 atoms): 34 to 48 s each on one H200.", "HSE06 saddle search and single point, in our DFT code, 4 runs (155 atoms): 21 to 39 s each on one H200.", "r²SCAN relaxation and single point, in our DFT code, 5 runs (155 atoms): 126 to 202 s each on 8 vCPUs (AMD EPYC).", "HSE06 relaxation and single point, in our DFT code, 5 runs (155 atoms): 18 to 25 s each on one H200.", "the whole cell's rough r²SCAN force constants, by finite differences, in our DFT code, 7 runs (155 atoms): 133 to 154 s each on one H200.", "HSE06 saddle search and single point, in our DFT code (155 atoms): 44 s on one H100.", "the whole cell's rough r²SCAN force constants, by finite differences, in our DFT code (155 atoms): 152 s on one H100.", "single points in r²SCAN, HSE06, DD-PBE0, HISS, with the search for lower states, in our DFT code, 2 runs (155 atoms): 38 to 43 s each on one H100."]}